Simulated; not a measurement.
{"formula": "Rb3PS4", "space_group": "Pnma", "property": "band gap under pressure", "method": {"name": "r²SCAN+rVV10, from cells of slightly less and more volume with the shape and atoms relaxed, at 0 K", "program": "dft", "known_error": "In our tests of r²SCAN on nine mostly stiff crystals without moments, the gap's dE/d ln V was on average 1.0 eV from the measured one and its dE/dP 7 meV per GPa, though a soft crystal's error per GPa can be many times that."}, "notes": ["The remaining notes are on the crystal's structure and ground state.", "The gap in r²SCAN+rVV10 is typically 20 to 30% too narrow, by our tests."], "caution": "The crystal's structure or ground state is in some doubt; see the notes after the results.", "values": {"gap_slope_with_pressure_meV_per_GPa": 111, "gap_slope_with_log_volume_eV": -2.33, "least_direct_gap_slope_with_log_volume_eV": -2.33, "hydrostatic_bulk_modulus_GPa": 21.1}, "structure": {"cell": {"a": 9.243, "b": 10.911, "c": 9.225}, "sites": [["Rb", "4c", 0.1547, 0.25, 0.0912], ["Rb", "8d", 0.0401, 0.5401, 0.2949], ["P", "4c", 0.223, 0.25, 0.5207], ["S", "4c", 0.0184, 0.25, 0.4318], ["S", "4c", 0.2096, 0.25, 0.7422], ["S", "8d", 0.1709, 0.5948, 0.9551]], "relaxed_in": "r²SCAN+rVV10", "starting_structure": "a measured one from the Crystallography Open Database"}, "ground_state": {"method": "r²SCAN+rVV10", "program": "dft", "energy_above_hull_meV_per_atom": 0, "band_gap_eV": 3.37, "magnetic_order": "none"}, "notes_on_the_results": {"notes": ["With 2% less and more volume (steps of 0.02 in ln V), and the shape and atoms relaxed, the pressure changes by +0.44 and −0.40 GPa, which is a bulk modulus of 21.1 GPa. Each 1% of volume changes a by 0.30%, b by 0.36% and c by 0.34%.", "The r²SCAN+rVV10 gap changes by +46 meV when squeezed and by −47 meV when stretched, so dE/d ln V is −2.33 eV and dE/dP is 110.6 meV per GPa.", "The gap stays direct, so the least direct gap has nearly the same slope.", "The remaining notes are on the crystal's structure and ground state.", "Learned potentials relaxed some other structures of this formula and put them higher, and DFT didn't calculate them, so one may still be lower."]}, "run_times": {"this_property": ["r²SCAN+rVV10 relaxation in a fixed cell, 6 runs (32 atoms, 54 k-points): from 19 s (1 step) to 45 s (5 steps) on 16 vCPUs (AMD EPYC), summing to 3.4 min.", "r²SCAN+rVV10 single point with band energies, 3 runs (32 atoms, 3×3×3 k-mesh, bands at 19 k-points): 11 to 13 s each on 16 vCPUs (AMD EPYC), summing to 37 s.", "Together these used 64 vCPU-minutes."]}}